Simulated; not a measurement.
{"formula": "Ba3Si2B6O16", "space_group": "P-1", "property": "point defect", "of": {"defect": "Ba vacancy", "site": ["Ba", "1a", 0, 0, 0]}, "method": {"name": "r²SCAN supercell at one k-point, searched from several starting structures in PBEsol, corrected for its size, and set against HSE06's band edges", "program": "VASP 6.6.1, with our DFT code for the band edges and the permittivity, and pydefect 0.10.1 for the correction"}, "notes": ["Only the nearest neighbours are listed, so longer bonds may be left out.", "The remaining notes are on the crystal's structure and ground state.", "The gap in r²SCAN is typically 20 to 30% too narrow, by our tests."], "caution": "Some of these results are doubtful; see the notes after them.", "values": {"stable_charges": null, "transition_levels": null, "formation_energy_with_fermi_level_at_valence_band_top_eV": null, "formation_energy_with_fermi_level_in_mid_gap_eV": null}, "structure": {"cell": {"a": 5.032, "b": 7.572, "c": 8.547, "alpha": 77.17, "beta": 77.73, "gamma": 87.36}, "sites": [["Ba", "1a", 0, 0, 0], ["Ba", "2i", 0.1211, 0.5798, 0.7341], ["Si", "2i", 0.2589, 0.1738, 0.5595], ["B", "2i", 0.3167, 0.7597, 0.296], ["B", "2i", 0.469, 0.3047, 0.9755], ["B", "2i", 0.4787, 0.0916, 0.253], ["O", "2i", 0.0287, 0.7267, 0.3888], ["O", "2i", 0.2003, 0.3242, 0.9943], ["O", "2i", 0.2786, 0.972, 0.6724], ["O", "2i", 0.2847, 0.1783, 0.3665], ["O", "2i", 0.3551, 0.6391, 0.1784], ["O", "2i", 0.3655, 0.9451, 0.2048], ["O", "2i", 0.4041, 0.7715, 0.8954], ["O", "2i", 0.4987, 0.7057, 0.4147]], "relaxed_in": "r²SCAN", "starting_structure": "a measured one from the Crystallography Open Database"}, "ground_state": {"method": "r²SCAN", "program": "our DFT code", "energy_above_hull_meV_per_atom": 0, "magnetic_order": "none"}, "notes_on_the_results": {"notes": ["Charges from +2 to −2 were calculated, in a supercell of 108 atoms whose images lie 10.6 Å apart. There, at one mean-value k-point, away from Γ, VASP relaxed 37 defect structures with PBEsol, and then, with r²SCAN, the best at each charge that the defect held. A relaxation stops, often at its first step in the second functional, once it is predicted to gain under 4 meV more in the first or 8 meV in the second, and that gain is counted. One that runs out of steps may have up to 50 meV left. The size correction (after Kumagai and Oba) uses a static permittivity of 7.6 to 8.7 by axis. Of two sites it is on the one that is lowest at a charge of −2, by 0.59 eV in PBEsol. Its other charges were started only there, and on another site its levels may differ.", "The band edges are HSE06's, by our DFT code, 7.4 eV apart. Aligned by the mean electrostatic potential, HSE06's valence-band top lies 0.88 eV below r²SCAN's, and its conduction-band bottom 0.29 eV above r²SCAN's, whose gap is 6.21 eV with the supercell's settings. Unless it is said below, a deep level stays put while those edges move, so its depth changes by that edge's shift.", "The defect's levels aren't settled, since at a charge of +1 and 0 a run didn't finish or didn't settle.", "The study goes on without counting those runs of the defect, so none of the numbers below is settled. As the Fermi level rises through the gap, the defect's charge goes from +2 to 0, then −1, then −2. (+2/0) isn't settled: at a charge of +1, a state that holds its electron may be missing. Whatever that state's energy, the charges +2 and 0 cross 0.43 eV above the valence-band top and 6.94 eV below the conduction-band bottom. The charge of 0 may not be stable at all, since the state at a charge of +1 may lie lower. (0/−1) isn't settled: it comes out 0.55 eV above the valence-band top and 6.82 eV below the conduction-band bottom, but would move towards the trapped hole's level by as much as that one is too deep. The crossing (0/−2) doesn't depend on that, and lies 1.42 eV above the valence-band top. (−1/−2) lies 2.28 eV above the valence-band top and 5.09 eV below the conduction-band bottom: its hole traps itself on a single O (one with 1 B and 2 Ba neighbours). That comes from the closed shell's own orbital, counted from the band edge, which avoids the self-interaction that spreads such a carrier. This level moves with that edge, so HSE06's shift is no part of its depth.", "At a charge of −2, its 8 nearest O (at first 2.68 to 2.90 Å away) move by up to 0.3 Å outwards, and its 2 nearest B (at first 3.18 Å away) move about 0.05 Å inwards. At a charge of 0, one O atom nearby moves 2.0 Å towards the site, and then has 2 B at 1.34 to 1.49 Å, while one other O atom moves 1.8 Å, and two O have formed a bond of 1.45 Å. At a charge of +2, one O atom nearby moves 2.0 Å towards the site, and then has 2 B at 1.35 to 1.49 Å, while 2 other O atoms move 1.8 to 2.0 Å, and 4 atoms have between them formed 2 O–O bonds of 1.46 Å. At a charge of −1 the defect has the trapped hole. 72% of its orbital is on one O, with 19% on another O nearby. The first O's bond to B, of 1.31 Å, lengthens by 0.03 Å, and its 2 bonds to Ba, of 2.59 Å, lengthen by between 0.20 and 0.43 Å. The O moves 0.43 Å relative to those neighbours.", "Formation energy, not settled: −0.23 eV with the Fermi level in mid-gap (3.45 eV at the valence-band top and −7.60 eV at the conduction-band bottom), under the conditions of growth that favour the defect most, with a chemical potential, counted from the element at 0 K, of −6.34 eV for Ba, in equilibrium with O₂ gas at 1000 K and 1 bar, solid BaB₄O₇ from the Materials Project and solid BaSi₂B₂O₈ from the Materials Project. Under the conditions that favour it least, it costs 4.12 eV more. Where the energy is below zero, the defect would form until it had moved the Fermi level.", "At a charge of −1 the defect can capture an electron from the conduction-band bottom, which frees 5.09 eV. Its luminescence isn't settled, since its levels aren't, so these numbers are only for information. The atoms then move, by 3.6 amu^½ Å in mass-weighted distance, and give 1.52 eV to phonons, so the emission peaks at 3.57 eV. Of that relaxation, 0.42 eV is the correction for the cell's size, mostly for the ions' polarisation beyond it. The motion and its forces are only those within the cell. By the forces that set off that motion, the phonons' mean energy is 91 meV, and so the Huang–Rhys factor is 17. That makes the band 0.88 eV wide at half its height in the cold, and 0.90 eV at 300 K. The two states' parabolas cross 2.1 eV up, which is the classical barrier to capture without light. Any error in HSE06's gap passes into these energies.", "At a charge of +2, +1 and 0 at least one starting structure didn't settle, or rearranged the whole cell, and is left out. At a charge of 0 or above, the vacancy's holes can bond the anions around it in many ways. So further starting structures brought those anions together, or moved one towards the empty site. The most promising new structures, if any, were also relaxed in r²SCAN, and count where it finds them clearly lower. A still lower one isn't ruled out.", "These further numbers aren't settled. A state at a charge of +1 isn't counted, since this method can't put a further, loosely held hole on the same footing as the trapped first one. If it is counted, then by r²SCAN's own states, at +2, +1, 0, −1 and −2, without the trapped one, (+2/+1) lies 0.07 eV inside the valence band, and (+1/0) lies 0.94 eV above the valence-band top."], "on_the_method": {"known_error": "This sort of defect wasn't checked systematically, but donors' levels deeper than 0.1 eV were 0.4 eV from measured ones on average, and anion vacancies' 0.6 eV; formation energies were 0.5 eV off for Schottky and Frenkel pairs, nearly all in halides, and a like calculation of neutral oxygen vacancies was 0.8 eV off."}}, "run_times": {"this_property": ["Our DFT code, r²SCAN single point (27 atoms, 36 k-points): 5 s on 16 vCPUs (AMD EPYC).", "Our DFT code, HSE06 single point with band energies (27 atoms, 24 k-points, bands at 3 k-points): 3.8 min on 16 vCPUs (Intel Xeon).", "Our DFT code, r²SCAN single point with band energies (27 atoms, 72 k-points, bands at 4 k-points): 12 s on 16 vCPUs (Intel Xeon).", "Our DFT code, r²SCAN DFPT Γ-point phonons, permittivity and Born charges with their ground state (27 atoms, 36 k-points, further k-points of its own for the field's response): 5 s on one H100 GPU.", "pydefect, finite-size charge corrections, 30 runs: 2 to 8 s each on 4 vCPUs, summing to 91 s.", "Its runs, timed or not, include those on the perfect crystal, and any on an element, but not those behind its hull of competing phases."]}}